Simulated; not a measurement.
{"title": "Br• breaking the last Ge–Ge back bond of (*Ge)GeBr₃, on Ge(100)-(2×1), with one H on each dimer atom (after 2 HBr)", "sort": "a radical's attack on the last back bond", "process": "chemical etching, by neutral molecules or atoms in a vacuum, with no ions, light or solvent", "equation": "(*Ge)GeBr₃ + Br(g) → *Ge• + GeBr₄(g)", "notation": "A star marks an atom that is bound to the rest of the solid, a dot a dangling bond, and (g) one molecule or atom in the gas.", "surface": "Ge(100)-(2×1), with one H on each dimer atom. On the reacting Ge atom, Br took the place of H. The surface had already been through (*Ge)₂(*GeH)GeBr + HBr(g) → (*Ge)₂GeBr₂ + *GeH₂. Then came (*Ge)₂GeBr₂ + HBr(g) → (*Ge)GeBr₃ + *GeH. Each earlier step gave the lowest such product that a search found, whatever its barrier.", "molecules": ["Br, bromine atom"], "series": [{"series": "A radical breaks one of a surface atom's bonds (the etchant: Br; the atom's end groups: Br₃; the atom's bonds to the solid: 1; the atom that the radical attacks: the reacting one; the earlier steps: 2 × HBr; the kind of bond: one to the solid)", "what_changes": "the surface and its site", "here": "Ge(100)-(2×1), with one H on each dimer atom; site 1; (*Ge)GeBr₃; bond to *Ge (a back bond)"}, {"series": "A radical breaks one of a surface atom's bonds (the etchant: Br; the surface: Ge(100)-(2×1), with one H on each dimer atom; the site: 1; the atom's end groups at first: Br; the atom that the radical attacks: the reacting one; the kind of bond: one to the solid; the earlier steps' gas: HBr)", "what_changes": "the number of earlier steps on that atom, and where an atom has unlike bonds the one that breaks", "here": "2, (*Ge)GeBr₃, bond to *Ge (a back bond)"}, {"series": "A radical breaks one of a surface atom's bonds (the etchant: X; the surface: Ge(100)-(2×1), with one H on each dimer atom; the site: 1; the bond: to *Ge (a back bond); the atom's end groups: X₃; the atom's bonds to the solid: 1; the atom that the radical attacks: the reacting one; the earlier steps: 2 × HX)", "what_changes": "the halogen X", "here": "Br"}], "method": {"slab": "The slab was cut from the bulk crystal, with 7 atomic layers and an H-capped back. The lowest 2 layers and their H are held. For this record DFT relaxed all but the 32 held atoms of the slab's 84 (Ge₅₆H₂₅Br₃), in a periodic cell of 11.31 by 11.31 Å at 90° (1.28 nm²) that is 27.5 Å high.", "dft": "Plane-wave PAW DFT, with a cutoff of 510 eV (around which the plane waves fade out), a 2×2 mesh of k-points shifted from Γ by 0.5 and 0.5 of a step, Gaussian smearing of 0.01 eV and a dipole correction. Each gas is one molecule in a box, at the same cutoff. Structures were converged on r²SCAN+rVV10's own forces, to 0.03 eV/Å unless a doubt says otherwise, by our optimiser, in which a learned potential only chooses the next point. Each energy is then a single point with a search for lower electronic states, magnetic ones included. The values in HSE06-D3(BJ), rev-vdW-DF2 and RPBE are such single points on r²SCAN+rVV10's structures, and not those methods' own minima or saddles. RPBE has no dispersion term, so can put a state that dispersion binds, as it does a large adsorbed molecule, far too high.", "search": "Paths were searched with the potential PET-MAD (PET-MAD-S 1.6, learned from r²SCAN without spin), with D3(BJ) added. From 1 choice of reacting atoms it relaxed 80 poses with the bonds half made, tried to climb from 4 of them to saddles, and drove the bonds from 26 other starts, and found 0 paths. The lowest paths, if any, were then tried in DFT. Each saddle has a negative curvature in DFT, and was followed down on both sides. A lower path, or another reaction altogether, may exist. Beside those counts, a second search from 24 new starts, with another learned potential, offered DFT no further path. Paths that begin after some other reaction were refused. That was so for 4 of the first search's tries, so another reaction may come first. The lowest product was also sought by a second search, from new starts. The searches for paths gave DFT none of this step. In a further try DFT led the etchant to the bond along 5 open lines, which PET-MAD had helped to choose. On a line, one of the etchant's atoms was held near points 0.2 Å apart while the rest relaxed roughly, and was then let go. Saddles were sought freely from the humps of any line that ended as asked. Of 5 starts, 4 gave the step's new bonds with no other change, and 1 took the etchant to another atom or bond. The path that is given came from that try.", "zero_point_terms": "They are harmonic, from the vibrations of 11 atoms at and around the reacting bonds, with all the others held.", "warnings": "The optimiser's points go through the program's interface for dynamics, which can warn of a trajectory's energy whenever the search jumps to an unrelated structure. A real change of electronic state at a given structure shows against its single point, and is then listed as a doubt."}, "known_errors": ["For five abstractions of H from silanes and germane by H or Br atoms in the gas, whose measured activation energies are 0.03 to 0.22 eV, r²SCAN+rVV10 and HSE06-D3(BJ) gave no barrier, and CCSD(T) on r²SCAN+rVV10's paths was 67% too low, so all missed our mark. The highest step of one atom's removal didn't predict the measured activation energies of eight whole etches of Si and SiO₂, and missed our mark. Three of those, all by halogens or their atoms, had a stage for which no path to a stable product was found, and the other five were off by 0.8 eV on average (about 80%).", "In a random 44 steps with a whole barrier, a harder search from another seed moved that by a mean 0.04 eV (3%), and lowered no highest saddle by over 0.05 eV, but in two it found only a barrier 0.3 or 0.5 eV (5 or 48%) higher. Of eight with a partial or stray path, it lowered one by 1.05 eV (75% of those barriers' mean). Of 11 with no barrier, it gave a saddle in one. ", "Energies are electronic ones, extrapolated to no smearing, with no zero-point, thermal or entropy terms and no spin–orbit coupling. They hold for this slab and coverage, and the slab's size wasn't varied for this case.", "A surface that earlier steps prepared may not be in its lowest form. ", "The earlier steps leave the group in a pit, where its neighbours' new atoms can press on it, and its leaving relieves that strain. ", "A radical's barrier depends on the side from which it comes, and even a harder search can miss the best side. "], "doubts": ["Semilocal DFT spreads an unpaired electron too widely, which usually lowers a radical's barriers, and can remove them.", "Spin–orbit coupling is left out. It lowers a free halogen atom more than a bound one, so energies from the gas are too low, slightly for Cl and most for I.", "Some of these results are doubtful; see the notes after them."], "reacting_bonds": {"mechanism_searched": "The radical binds to the reacting Ge atom, and the bond parts. An attack on the bond's other atom is another step.", "site_and_mechanism": "directly", "bonds_to_form": ["Ge49–Br85"], "bonds_to_break": ["Ge49–Ge41"]}, "outcome": "One saddle was found on the path. The step's largest rise is from the path's end to the products apart. The etchant is already bound at the path's start. DFT had led it there from the gas along one line, which rose by no more than 0.06 eV. A free etchant may well be drawn to another atom first.", "values": [{"quantity": "barrier", "definition": "The energy of the saddle less that of the path's start.", "eV": {"r²SCAN+rVV10": 0.33, "HSE06-D3(BJ)": 0.36, "rev-vdW-DF2": 0.31, "RPBE": 0.14}, "agreement": "The slab's 3 methods with dispersion span 0.05 eV, or 15% of r²SCAN+rVV10's value.", "zero_point_term_to_add_eV": {"r²SCAN+rVV10": -0.01}}, {"quantity": "saddle's energy from the gas", "definition": "The energy of the saddle less that of the reactants apart. It's negative where the saddle lies below the gas's level.", "eV": {"r²SCAN+rVV10": -0.6, "HSE06-D3(BJ)": -0.36, "rev-vdW-DF2": -0.86, "RPBE": -0.28}, "agreement": "The slab's 3 methods with dispersion agree on the sign, and span 0.50 eV, or 83% of r²SCAN+rVV10's value. RPBE, without dispersion, has the same sign as r²SCAN+rVV10.", "zero_point_term_to_add_eV": {"r²SCAN+rVV10": 0.0}}, {"quantity": "reverse barrier, for a part of the step", "definition": "The energy of the saddle less that of the path's end.", "eV": {"r²SCAN+rVV10": 0.83, "HSE06-D3(BJ)": 0.93, "rev-vdW-DF2": 0.74, "RPBE": 1.5}, "agreement": "The slab's 3 methods with dispersion span 0.19 eV, or 23% of r²SCAN+rVV10's value.", "zero_point_term_to_add_eV": {"r²SCAN+rVV10": -0.01}}, {"quantity": "largest rise", "definition": "Each method's own largest rise from one state to a later one, between the reactants and the products, among the states that it calculated. In r²SCAN+rVV10 it's from the path's end to the products apart.", "eV": {"r²SCAN+rVV10": 0.46, "HSE06-D3(BJ)": 0.71, "rev-vdW-DF2": 0.45, "RPBE": 0.14}, "agreement": "The slab's 3 methods with dispersion span 0.26 eV, or 57% of r²SCAN+rVV10's value.", "zero_point_term_to_add_eV": {"r²SCAN+rVV10": -0.01}}, {"quantity": "reaction energy", "definition": "The energy of the products apart less that of the reactants apart. It's negative where the step releases energy. The surface after was relaxed from this path's end, and may not be in its lowest form.", "eV": {"r²SCAN+rVV10": -0.97, "HSE06-D3(BJ)": -0.58, "rev-vdW-DF2": -1.15, "RPBE": -2.13}, "agreement": "The slab's 3 methods with dispersion agree on the sign, and span 0.57 eV, or 59% of r²SCAN+rVV10's value. RPBE, without dispersion, has the same sign as r²SCAN+rVV10.", "zero_point_term_to_add_eV": {"r²SCAN+rVV10": 0.0}}, {"quantity": "reaction energy before anything leaves", "definition": "The energy of the path's end less that of the reactants apart.", "eV": {"r²SCAN+rVV10": -1.43, "HSE06-D3(BJ)": -1.29, "rev-vdW-DF2": -1.6, "RPBE": -1.78}, "agreement": "The slab's 3 methods with dispersion agree on the sign, and span 0.31 eV, or 22% of r²SCAN+rVV10's value. RPBE, without dispersion, has the same sign as r²SCAN+rVV10.", "zero_point_term_to_add_eV": {"r²SCAN+rVV10": 0.01}}, {"quantity": "desorption energy of what leaves", "definition": "The energy of the products apart less that of the path's end. It includes the surface's relaxation afterwards, and no barrier to it was searched for.", "eV": {"r²SCAN+rVV10": 0.46, "HSE06-D3(BJ)": 0.71, "rev-vdW-DF2": 0.45, "RPBE": -0.35}, "agreement": "The slab's 3 methods with dispersion agree on the sign, and span 0.26 eV, or 57% of r²SCAN+rVV10's value. RPBE, without dispersion, has the opposite sign to r²SCAN+rVV10.", "zero_point_term_to_add_eV": {"r²SCAN+rVV10": -0.01}}], "notes": ["A separate search over sites and conformers found no product of this equation alone that lies more than 0.05 eV below this path's.", "HSE06-D3(BJ)'s values are less sure, since the program warned of the saddle (dispersion reference change).", "In HSE06-D3(BJ) the atoms' moments differ much from r²SCAN+rVV10's in the path's end."], "states": {"about": "All of these are r²SCAN+rVV10's, unless a key names another method. An atom's number is its place in the cell, and a bonded neighbour is any atom within about 1.3 times the sum of the covalent radii, which at a saddle can be a mere contact. Energies count from the surface before the step, with any arriving gas far away. An imaginary wavenumber is from DFT's curvature along a direction that the optimiser's model gave, so its size is a lower limit. Stiff vibrations are the harmonic ones above 1300 cm⁻¹, of the atoms around the reacting bonds alone. Bader's charges are left out where their basins were doubtful, and on a slab with covalent bonds between like atoms, where their signs can mislead. Löwdin's are on another scale, and are too positive by the electrons that their orbitals miss, as their mean shows. Atoms' moments are Hirshfeld's. A slab's gap and edges are those of the whole thin slab at its k-points, surface states and underside included, so they aren't the material's own. Those points omit Γ, so they can overstate even the slab's gap, and serve only to compare states. Where a molecule has no bound empty level, its LUMO is a state of its box. The dipole is the whole cell's, and is positive where its positive end is on top.", "in_order": [{"state": "the surface before the step", "is": "a minimum", "lengths_Å": {"Ge49–Ge41": 2.54}, "stiff_vibrations_per_cm": [2106], "bonded_neighbours_Å": {"Ge41": "Ge56 2.46, Ge33 2.49, Ge36 2.50, Ge49 2.54", "Ge49": "Br81 2.34, Br80 2.34, Br83 2.35, Ge41 2.54"}, "loewdin_charges_e": {"Ge41": 0.03, "Ge49": 0.54, "mean of all atoms": 0.03}, "gap_eV": {"r²SCAN+rVV10": 1.37, "HSE06-D3(BJ)": 1.78}, "band_edges_from_the_vacuum_eV": {"r²SCAN+rVV10": {"highest_filled": -5.46, "lowest_empty": -4.09}, "HSE06-D3(BJ)": {"highest_filled": -5.65, "lowest_empty": -3.87}}, "dipole_e_Å": -0.37}, {"state": "the arriving gas", "is": "an atom of Br", "bonded_neighbours_Å": {"Br85": "none"}, "loewdin_charges_e": {"Br85": 0.01, "mean of all atoms": 0.01}, "moments_muB": {"molecule": 1.0, "Br85": 1.0}}, {"state": "the path's start", "is": "a minimum", "energy_eV": -0.92, "lengths_Å": {"Ge49–Br85": 2.58, "Ge49–Ge41": 2.58}, "stiff_vibrations_per_cm": [2128], "bonded_neighbours_Å": {"Ge41": "Ge56 2.46, Ge36 2.50, Ge33 2.52, Ge49 2.58", "Ge49": "Br81 2.34, Br83 2.37, Br80 2.55, Br85 2.58, Ge41 2.58", "Br85": "Ge49 2.58"}, "loewdin_charges_e": {"Ge41": 0.06, "Ge49": 0.55, "Br85": -0.31, "mean of all atoms": 0.03}, "gap_eV": {"r²SCAN+rVV10": 0.0, "HSE06-D3(BJ)": 0.0}, "dipole_e_Å": -0.81}, {"state": "the saddle", "is": "a saddle", "energy_eV": -0.6, "lengths_Å": {"Ge49–Br85": 2.41, "Ge49–Ge41": 2.94}, "angles_deg": {"Ge41–Ge49–Br85": 81}, "imaginary_wavenumber_per_cm": 41, "stiff_vibrations_per_cm": [2075], "bonded_neighbours_Å": {"Ge41": "Ge56 2.48, Ge33 2.50, Ge36 2.51, Ge49 2.94", "Ge49": "Br83 2.35, Br81 2.35, Br85 2.41, Br80 2.42, Ge41 2.94", "Br85": "Ge49 2.41"}, "loewdin_charges_e": {"Ge41": 0.01, "Ge49": 0.61, "Br85": -0.2, "mean of all atoms": 0.03}, "gap_eV": {"r²SCAN+rVV10": 0.0, "HSE06-D3(BJ)": 0.0}, "dipole_e_Å": -0.69}, {"state": "the path's end", "is": "a minimum", "energy_eV": -1.43, "lengths_Å": {"Ge49–Br85": 2.28, "Ge49–Ge41": 4.75}, "stiff_vibrations_per_cm": [2067], "bonded_neighbours_Å": {"Ge41": "Ge36 2.46, Ge56 2.48, Ge33 2.48", "Ge49": "Br81 2.28, Br85 2.28, Br80 2.28, Br83 2.28", "Br85": "Ge49 2.28"}, "loewdin_charges_e": {"Ge41": -0.03, "Ge49": 0.77, "Br85": -0.12, "mean of all atoms": 0.03}, "gap_eV": {"r²SCAN+rVV10": 0.0, "HSE06-D3(BJ)": 0.6}, "dipole_e_Å": -0.03}, {"state": "the surface after the step", "is": "a minimum", "stiff_vibrations_per_cm": [2049], "bonded_neighbours_Å": {"Ge41": "Ge36 2.45, Ge56 2.47, Ge33 2.48"}, "loewdin_charges_e": {"Ge41": 0.01, "mean of all atoms": 0.03}, "moments_muB": {"cell": 1.0, "Ge41": 0.43}, "gap_eV": {"r²SCAN+rVV10": 0.33, "HSE06-D3(BJ)": 0.64}, "band_edges_from_the_vacuum_eV": {"r²SCAN+rVV10": {"highest_filled": -4.73, "lowest_empty": -4.4}, "HSE06-D3(BJ)": {"highest_filled": -4.88, "lowest_empty": -4.25}}, "dipole_e_Å": -0.03}, {"state": "the leaving gas", "is": "a molecule of GeBr₄", "lengths_Å": {"Ge49–Br85": 2.28}, "bonded_neighbours_Å": {"Ge49": "Br81 2.28, Br80 2.28, Br85 2.28, Br83 2.28", "Br85": "Ge49 2.28"}, "loewdin_charges_e": {"Ge49": 0.79, "Br85": -0.13, "mean of all atoms": 0.05}, "homo_lumo_gap_eV": {"r²SCAN+rVV10": 4.02, "HSE06-D3(BJ)": 4.9}}]}, "structures": {"about": "Positions in Å of the reacting groups and the atoms that hold them, with the vacuum along +z. The minima and saddles are r²SCAN+rVV10's. The slab is periodic in its plane, so two bonded atoms may be printed a cell apart.", "the path's start": "Ge33 2.81 5.65 12.84; Ge36 5.71 2.93 12.66; Ge41 4.24 4.15 14.28; Ge49 4.92 5.17 16.55; Ge56 3.28 2.15 15.33; Br80 2.39 5.40 16.72; Br81 4.96 3.72 18.39; Br83 5.19 7.45 17.12; Br85 7.49 4.98 16.49", "the saddle": "Ge33 2.79 5.64 12.81; Ge36 5.69 2.96 12.67; Ge41 4.26 4.25 14.28; Ge49 4.59 5.28 17.02; Ge56 3.35 2.19 15.32; Br80 2.19 5.40 16.73; Br81 4.39 4.91 19.33; Br83 5.29 7.52 16.94; Br85 6.60 3.97 16.87", "the path's end": "Ge33 2.84 5.63 12.75; Ge36 5.66 2.90 12.55; Ge41 4.37 4.25 14.14; Ge49 4.45 5.77 18.64; Ge56 3.38 2.29 15.28; Br80 2.42 5.62 17.59; Br81 4.12 6.36 20.82; Br83 5.72 7.37 17.61; Br85 5.51 3.76 18.54"}, "notes_on_the_results": {"doubts": ["One of the potential's lowest adsorbed complexes reacted as DFT relaxed it, by this step or another, so there may be a way with no barrier.", "In the path's start, the saddle and the path's end the total moment doesn't fit the number of electrons, since levels are partly filled over the k-points. That is no true spin state of one reacting site.", "The single point of the surface after the step has a force of 0.30 eV/Å, where the run that made its structure had 0.02."]}, "run_times": ["r²SCAN+rVV10 relaxation, with the learned potential PET-MAD choosing the steps, 15 runs (80 to 85 atoms): 49 to 4,324 s each on 16 vCPUs (AMD EPYC, AMD EPYC 9755, Intel Xeon, Intel Xeon 6975P-C).", "r²SCAN+rVV10 single point, with a search for lower electronic states, 22 runs (80 to 85 atoms): 112 to 833 s each on 16 vCPUs (AMD EPYC, AMD EPYC 9755, Intel Xeon, Intel Xeon 6975P-C, Intel Xeon Platinum 8259CL).", "search for the lowest product with the learned potential PET-MAD and D3(BJ), 3 runs (82 to 85 atoms): 69 to 154 s each on 16 vCPUs (AMD EPYC, Intel Xeon).", "r²SCAN+rVV10 relaxation of a molecule in the DFT code, with the learned potential PET-MAD choosing the steps, 5 runs (1 to 5 atoms): 11 to 67 s each on 8 vCPUs (AMD EPYC, AMD EPYC 9755, Intel Xeon).", "r²SCAN+rVV10 single point of a molecule in the DFT code, with a search for lower electronic states, 5 runs (1 to 5 atoms): 13 to 83 s each on 8 vCPUs (AMD EPYC, AMD EPYC 9755, Intel Xeon).", "relaxations with the learned potential PET-MAD and D3(BJ) (84 atoms): 242 s on 8 vCPUs (AMD EPYC).", "search for the step's paths with the learned potential PET-MAD and D3(BJ), 2 runs (85 atoms): 2,741 to 3,837 s each on 16 vCPUs (AMD EPYC, Intel Xeon).", "starts for a second search with the learned potential PET-MAD and D3(BJ), 2 runs (85 atoms): 167 to 424 s each on 8 vCPUs (AMD EPYC).", "searches for saddles and their ends with a learned potential, and not DFT, 2 runs (85 atoms): 305 to 398 s each on one shared H100.", "first guesses at the step's saddles with the learned potential PET-MAD and D3(BJ) (85 atoms): 419 s on 16 vCPUs (AMD EPYC).", "relaxations with a learned potential, and not DFT (80 atoms): 5 s on one shared H100.", "checks of the proposed structures with the learned potential PET-MAD and D3(BJ) (85 atoms): 33 s on 8 vCPUs (AMD EPYC).", "rev-vdW-DF2 single point of a molecule in the DFT code, with a search for lower electronic states, 2 runs (1 to 5 atoms): 54 to 55 s each on 8 vCPUs (AMD EPYC, Intel Xeon).", "RPBE single point of a molecule in the DFT code, with a search for lower electronic states, 2 runs (1 to 5 atoms): 26 to 29 s each on 8 vCPUs (AMD EPYC, Intel Xeon).", "HSE06-D3(BJ) single point of a molecule in the DFT code, with a search for lower electronic states, 2 runs (1 to 5 atoms): 24 to 79 s each on 8 vCPUs (AMD EPYC, Intel Xeon).", "rev-vdW-DF2 single point, with a search for lower electronic states, 3 runs (80 to 84 atoms): 107 to 240 s each on 16 vCPUs (AMD EPYC, Intel Xeon).", "RPBE single point, with a search for lower electronic states, 3 runs (80 to 84 atoms): 72 to 194 s each on 16 vCPUs (AMD EPYC, Intel Xeon).", "HSE06-D3(BJ) single point, with a search for lower electronic states, 3 runs (80 to 84 atoms): 21 to 35 s each on one H100.", "r²SCAN+rVV10 force constants by finite differences in the DFT code, 11 runs (80 to 85 atoms): 1,118 to 3,920 s each on 16 vCPUs (AMD EPYC 9755, Intel Xeon 6975P-C).", "r²SCAN+rVV10 force constants by finite differences in the DFT code, 2 runs (1 to 5 atoms): 67 to 158 s each on 8 vCPUs (AMD EPYC, Intel Xeon).", "single points on a second search's paths with the learned potential PET-MAD and D3(BJ) (85 atoms): 74 s on 4 vCPUs (Intel Xeon).", "r²SCAN+rVV10 search for saddles and their ends in the DFT code, with the learned potential PET-MAD choosing the steps, 2 runs (85 atoms): 2,338 to 13,928 s each on 16 vCPUs (AMD EPYC, Intel Xeon).", "rev-vdW-DF2 single points on 3 structures in the DFT code, with a search for lower electronic states (85 atoms): 1,107 s on 16 vCPUs (Intel Xeon).", "RPBE single points on 3 structures in the DFT code, with a search for lower electronic states (85 atoms): 1,010 s on 16 vCPUs (Intel Xeon).", "HSE06-D3(BJ) single points on 3 structures in the DFT code, with a search for lower electronic states (85 atoms): 85 s on one H100.", "search for open lines to the bond with the learned potential PET-MAD and D3(BJ) (85 atoms): 541 s on 16 vCPUs (Intel Xeon).", "r²SCAN+rVV10 search for a direct attack in the DFT code, with the learned potential PET-MAD choosing the steps, 5 runs (85 atoms): 3,705 to 7,418 s each on 16 vCPUs (Intel Xeon).", "rev-vdW-DF2 single points on 4 structures in the DFT code, with a search for lower electronic states (85 atoms): 732 s on 16 vCPUs (AMD EPYC 9755).", "RPBE single points on 4 structures in the DFT code, with a search for lower electronic states (85 atoms): 767 s on 16 vCPUs (Intel Xeon 6975P-C).", "HSE06-D3(BJ) single points on 4 structures in the DFT code, with a search for lower electronic states (85 atoms): 128 s on one H100."]}